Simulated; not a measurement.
{"molecule": "Ge(tBu)Cl3", "what": "The cross section and rate for the ionisation of (tert-butyl)trichlorogermane by electrons, with its polarisability, in the gas", "formula": "C4H9Cl3Ge", "ligands": {"tBu": "tert-butyl"}, "about": "Each species is calculated as one molecule in vacuum, in its lowest form found. Molecules are chosen to fill series, and some have never been made.", "series": ["The ions of M(tBu)Cl3, in the gas", "The ions of GeCl3X, in the gas", "The ions of Ge(tBu)X3, in the gas"], "method": {"structure": "The lowest form found of the neutral, a singlet, from starts that the learned potential OrbMol-v2 proposed. It was relaxed in ωB97X-D3(BJ), in PySCF.", "cross_section": "The binary-encounter-Bethe (BEB) model of Kim and Rudd (Phys. Rev. A 50, 3954), a formula with no fitted constant, on the binding and kinetic energies of Hartree–Fock orbitals from PySCF 2.15.1. Those are in def2-TZVP. The level with the largest share (96%) of the orbital that ωB97X-D3(BJ)'s ion lacks is moved to ωB97M-V's vertical ionisation energy, as is any that lies above that, and the others keep Hartree–Fock's energies, which are often too deep. The rates depend strongly on those levels, so they're rougher than the peak. It's the total over all the ions that a collision gives, but leaves out excitation followed by autoionisation. Orbitals of like energies are listed together. Atoms beyond Ne have that basis uncontracted, and SBKJC core potentials, after Huo and Kim (Chem. Phys. Lett. 319, 576). Ionisation from those cores is left out.", "on_G₀W₀'s_levels": "The same sum, on ωB97X-D3(BJ)'s orbitals in that basis, with their binding energies from PySCF's G₀W₀ (density-fitted, by analytic continuation), and with no level moved. Each estimates a band of the photoelectron spectrum, without spin–orbit coupling, though beyond about 20 eV a real band often breaks up into satellites. Levels that DFT puts deeper than 40 eV only keep DFT's energies, and are marked so. A level's make-up is Löwdin's, in the free atoms' orbitals.", "dipole_and_polarisability": "ωB97M-V without its VV10 term, in PySCF, with all electrons in x2c-TZVPPall and diffuse functions. The polarisability is the electronic part alone, from the dipole in small static fields."}, "checks_against_measurements": ["On 13 measured peak cross sections of main-group molecules (etchants, CO2 and halides of Si, Ga, Ge and Sn), BEB on Hartree–Fock's levels is off by a mean of 1.54 Å² (20.6%), and it misses the limits that were set beforehand (20% in values, 50% in their differences, and 85% of those with the right sign). Its mean signed error is -9.8%, and its largest is 3.71 Å². Its differences between related molecules are 38% off, and 10 of the 11 that are clearly not zero have the right sign. On those 13, BEB on G₀W₀'s levels is off by 22.7%, and misses the limits too. On 7 more (alcohols, oxides of nitrogen and C2H2), which are too few to judge, the two are off by 12.5% and 20.6%, or 16.1% and 19.5% with a rough value for SiMe4.", "The rates, and the cross sections away from the peak, aren't checked.", "On 240 measured photoelectron bands up to 20 eV, of 50 small closed-shell molecules with no metal (matched in order), G₀W₀ is off by a mean of 0.24 eV (1.6%) and at most 1.0 eV, which passes the limit of 3% that was set beforehand. On 58 measured first bands of closed shells, many with heavy atoms, G₀W₀ is off by a mean of 0.15 eV (1.3%) and at most 0.5 eV, which passes the limit of 3% that was set beforehand. Radicals' aren't checked.", "On 16 measured polarisabilities (of hydrides, halides, three metallocenes and OsO4), ωB97M-V is off by a mean of 0.31 Å³ (3.6%), which passes the limit of 6% that was set beforehand, as do its trends. It had no case like this one, so this counts as unchecked."], "vertical_ionisation_energy_eV": {"ωB97M-V": 10.35, "PBE0-D3(BJ)": 10.1, "r²SCAN-D4": 9.89, "B2GP-PLYP-D3(BJ)": 10.34}, "Hartree–Fock_orbitals_[binding_eV,kinetic_eV,electrons]": [[11.3, 28.8, 2, "moved to the ionisation energy"], [12.5, 24.6, 6], [13.2, 23.1, 4], [13.5, 33.5, 4], [13.8, 22.5, 2], [14.6, 28.4, 2], [14.7, 23.6, 4], [15.5, 24.5, 4], [17.0, 25.8, 4], [17.2, 21.6, 2], [19.1, 23.8, 2], [21.6, 28.6, 2], [26.0, 34.8, 4], [29.6, 14.7, 4], [30.0, 28.5, 2], [30.9, 18.1, 2], [306.1, 435.9, 8]], "BEB_cross_section_Å²": {"12 eV": 0.216, "15 eV": 1.88, "20 eV": 6.92, "30 eV": 14.3, "50 eV": 20.5, "70 eV": 21.7, "100 eV": 21.0, "200 eV": 16.5, "500 eV": 9.52, "1000 eV": 5.73}, "its_peak": {"eV": 73, "Å²": 21.7}, "BEB_rate_coefficient_for_Maxwellian_electrons_m³_per_s": {"kT = 2 eV": {"value": 2.8e-16, "with_the_methods'_highest_and_lowest_ionisation_energies": [2.8e-16, 3.1e-16]}, "kT = 3 eV": {"value": 2.9e-15, "with_the_methods'_highest_and_lowest_ionisation_energies": [2.9e-15, 3.1e-15]}, "kT = 5 eV": {"value": 2.3e-14, "with_the_methods'_highest_and_lowest_ionisation_energies": [2.3e-14, 2.4e-14]}, "kT = 10 eV": {"value": 1.4e-13, "with_the_methods'_highest_and_lowest_ionisation_energies": [1.4e-13, 1.4e-13]}}, "on_G₀W₀'s_levels": {"G₀W₀_levels_[binding_eV,kinetic_eV,electrons,make-up]": [[10.7, 29.4, 2, "40% C 2p, 35% Cl 3p"], [11.7, 24.9, 6, "97% Cl 3p"], [12.3, 23.3, 4, "95% Cl 3p"], [12.6, 34.0, 4, "70% C 2p, 21% H 1s"], [12.9, 22.8, 2, "69% Cl 3p"], [13.8, 25.0, 4, "47% Cl 3p, 26% C 2p"], [13.8, 29.0, 2, "57% C 2p, 41% H 1s"], [14.5, 23.7, 4, "38% C 2p, 29% Cl 3p"], [15.7, 26.3, 4, "66% C 2p, 25% H 1s"], [16.0, 22.0, 2, "44% C 2p, 22% Cl 3p"], [17.5, 27.0, 2, "31% C 2p, 22% Cl 3p"], [19.4, 26.4, 2, "29% C 2p, 20% C 2s"], [22.9, 35.6, 4, "48% C 2s, 32% H 1s"], [24.9, 14.8, 4, "87% Cl 3s"], [25.7, 30.8, 2, "49% C 2s, 20% Cl 3s"], [26.3, 16.2, 2, "55% Cl 3s"], [280.2, 435.5, 8, "99% C 1s", "DFT's"]], "BEB_cross_section_Å²": {"12 eV": 0.242, "15 eV": 2.88, "20 eV": 8.78, "30 eV": 17.0, "50 eV": 23.5, "70 eV": 24.6, "100 eV": 23.6, "200 eV": 18.2, "500 eV": 10.4, "1000 eV": 6.26}, "its_peak": {"eV": 70, "Å²": 24.6}, "BEB_rate_coefficient_for_Maxwellian_electrons_m³_per_s": {"kT = 2 eV": 3.9e-16, "kT = 3 eV": 3.9e-15, "kT = 5 eV": 3e-14, "kT = 10 eV": 1.7e-13}, "agreement": "Its first level, at 10.68 eV, is 3% above ωB97M-V's vertical ionisation energy. Its peak is 13% above that on Hartree–Fock's levels, and its rate at kT = 3 eV is 34% above theirs."}, "in_ωB97M-V": {"dipole_moment_D": 3.23, "mean_polarisability_Å³": 17.9}, "atoms_in_ωB97X-D3(BJ)_Å": "Ge 0.000 0.000 0.000; C 1.400 -0.787 -2.321; C 1.689 -0.146 -0.959; C 2.628 -1.024 -0.123; C 2.257 1.268 -1.124; H 0.706 -0.176 -2.919; H 0.967 -1.794 -2.213; H 2.341 -0.883 -2.889; H 2.216 -2.035 0.023; H 2.821 -0.585 0.868; H 3.596 -1.125 -0.642; H 2.444 1.748 -0.150; H 1.578 1.915 -1.701; H 3.217 1.217 -1.665; Cl -1.402 1.224 -1.044; Cl 0.257 0.859 1.936; Cl -0.917 -1.906 0.280", "run_times": ["ωB97X-D3(BJ) relaxations of a neutral species, with its vibrations, and its single points in four functionals and with spin–orbit coupling, and its ions at that structure, its Hartree–Fock orbitals and its dipole in small fields, in PySCF (17 atoms): 1,045 s on 8 vCPUs (AMD EPYC).", "ωB97X-D3(BJ) single points of a neutral and its cation, with the neutral's Hartree–Fock orbitals and G0W0 levels, in PySCF (17 atoms): 243 s on 8 vCPUs (Intel Xeon)."]}